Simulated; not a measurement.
{"formula": "LaAuSi", "space_group": "P-6m2", "property": "Mössbauer parameters", "of": {"nucleus": "197Au"}, "method": {"name": "r²SCAN", "program": "dft", "known_error": "Those of linear gold(I) were 11 to 38% too small, and those of square-planar gold(III) up to 1.9 mm/s off, most of all where the measured one is near zero."}, "notes": ["Spin–orbit coupling is left out, which can move the gradients at and beside Au. In our tests it moved some heavy elements' by next to nothing, and Bi's in Bi₂Se₃ by over half.", "The line was fitted to shifts from −1.47 to +2.45 mm/s, so one outside that range may be further off."], "caution": "The crystal's structure or ground state is in some doubt; see the notes after the results.", "values": {"sites": {"Au": {"isomer_shift_mm_per_s": null, "quadrupole_splitting_mm_per_s": 4.54, "Vzz_1e21_V_per_m2": 42.8, "asymmetry": 0, "Vzz_axis": "along c"}}}, "structure": {"cell": {"a": 4.34, "c": 4.313}, "sites": [["La", "1a", 0, 0, 0], ["Au", "1d", "1/3", "2/3", 0.5], ["Si", "1f", "2/3", "1/3", 0.5]], "relaxed_in": "r²SCAN", "starting_structure": "a calculated one from the Alexandria database"}, "ground_state": {"method": "r²SCAN", "program": "dft", "energy_above_hull_meV_per_atom": 13, "magnetic_order": "none"}, "notes_on_the_results": {"notes": ["The parameters are for atoms at rest. Velocities are for the γ ray of 77.3 keV. The splitting has the sign of eQVzz, for the ground level's tabulated quadrupole moment Q of +547 mb (Stone, IAEA, INDC(NDS)-0833, 2021).", "At Au the isomer shift comes out as +4.73 mm/s.", "By Löwdin's projections in the DFT code, Au's d orbitals hold 9.53 electrons, and dxy + dx²−y² − (dxz + dyz)/2 − dz² is −0.06, with z along the axis of Vzz. These counts move charge from anions to cations, so they compare only between sites with like neighbours, and to about 0.03 electron. A positive imbalance makes Vzz more positive, but uneven p orbitals, which aren't counted, often outweigh it.", "The isomer shift is against a source in Pt, from the density at the nucleus by a straight line that is fitted to the measured shifts of 12 sites. It misses those by nearly a fifth of their range, so the shift isn't given as a value.", "The remaining notes are on the crystal's structure and ground state.", "The crystal lies 13 meV per atom above another structure of this formula, one built by analogy with a form of YAuSi, in space group P6_3/mmc."]}, "run_times": {"this_property": ["r²SCAN single point with electric field gradients (3 atoms, 26×26×26 k-mesh): 52 s on 4 vCPUs (Intel Xeon).", "r²SCAN single point with electric field gradients on a coarser k-mesh as a check (3 atoms, 19×19×19 k-mesh): 14 s on 4 vCPUs (Intel Xeon).", "r²SCAN single point (3 atoms, 3,600 k-points): 20 s on 4 vCPUs (AMD EPYC).", "Together these used 5.7 vCPU-minutes."]}}